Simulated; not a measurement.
{"formula": "BaP4O11", "space_group": "P2_1/c", "property": "Bader charges", "method": {"name": "r²SCAN, with Bader's analysis of the density", "program": "our DFT code", "known_error": "In our tests on over 100 crystals, our DFT code's and VASP's mean charges of an element differed by 0.01 e in the median, and by about 0.3 e at most, in perchlorates, where our DFT code's match a calculation with all the electrons."}, "notes": ["Sites are numbered by element in the order of the structure's list, and are given only where an element's atoms differ by 0.05 e or more.", "A Bader charge is not an oxidation state: in a salt it's usually smaller, and in an alloy it also counts how the atoms share the space.", "Our own script averages the atoms' charges, and gives any maximum of the density on a bond between two like atoms of a non-metal or metalloid to those atoms.", "The remaining notes are on the crystal's structure and ground state.", "The gap in r²SCAN is typically 20 to 30% too narrow, by our tests."], "caution": "The crystal's structure or ground state is in some doubt; see the notes after the results.", "values": {"mean_charges_e": {"Ba": 1.77, "P": 3.86, "O": -1.57}, "charges_of_unlike_sites_e": {"O1": -1.54, "O2": -1.53, "O3": -1.53, "O4": -1.55, "O5": -1.55, "O6": -1.6, "O7": -1.55, "O8": -1.59, "O9": -1.6, "O10": -1.59, "O11": -1.6}, "mean_basin_volumes_Å3": {"Ba": 26.3, "P": 3.0, "O": 18.0}}, "structure": {"cell": {"a": 9.377, "b": 12.836, "c": 13.034, "beta": 133.67}, "sites": [["Ba", "4e", 0.0379, 0.0178, 0.2688], ["P", "4e", 0.3391, 0.2119, 0.9199], ["P", "4e", 0.3831, 0.6657, 0.6108], ["P", "4e", 0.3882, 0.6676, 0.2748], ["P", "4e", 0.4964, 0.0008, 0.6922], ["O", "4e", 0.1919, 0.2042, 0.3435], ["O", "4e", 0.2141, 0.6108, 0.4842], ["O", "4e", 0.2225, 0.6141, 0.2401], ["O", "4e", 0.306, 0.5187, 0.0467], ["O", "4e", 0.287, 0.1005, 0.8943], ["O", "4e", 0.3104, 0.7495, 0.6557], ["O", "4e", 0.3173, 0.5217, 0.7697], ["O", "4e", 0.4585, 0.0963, 0.7552], ["O", "4e", 0.4814, 0.2373, 0.089], ["O", "4e", 0.4592, 0.0967, 0.2071], ["O", "4e", 0.5057, 0.7352, 0.5966]], "relaxed_in": "r²SCAN", "starting_structure": "a calculated one from the Materials Project"}, "ground_state": {"method": "r²SCAN", "program": "our DFT code", "energy_above_hull_meV_per_atom": 5, "magnetic_order": "none"}, "notes_on_the_results": {"notes": ["The basins leave out 17% of the cell, where the density is under 0.001 electrons per bohr³.", "The remaining notes are on the crystal's structure and ground state.", "Learned potentials relaxed some other structures of this formula and put them higher, and DFT didn't calculate them, so one may still be lower."]}, "run_times": {"this_property": ["Our DFT code, r²SCAN single point with Bader charges (64 atoms, 36 k-points): 64 s on 16 vCPUs (AMD EPYC)."]}}